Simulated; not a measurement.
{"formula": "ZnSe2", "space_group": "Pa-3", "property": "Seebeck coefficient against doping and temperature", "of": {"carriers": "electrons"}, "method": {"name": "Boltzmann equation at a constant relaxation time, on r²SCAN's bands with spin–orbit coupling", "program": "The DFT code and BoltzTraP2 26.3.1", "known_error": "In our only tests with gaps over 1 eV in r²SCAN, on three oxides and TiCoSb, whose gaps reach 2.2 eV, it fell short of all 14 measured coefficients, typically by a third."}, "notes": ["BoltzTraP2 interpolated the bands from 201 k-points that symmetry leaves distinct, and misses further points near the edges by about 3 meV.", "Each mass is that of one parabolic band with as many electrons and the same conductivity or Seebeck coefficient. Those are of the electrons alone, and count the undoped crystal's own among them.", "While one sign of carrier conducts, the coefficient depends on how the relaxation time changes with energy, and not on its length. The second set of values has scattering in proportion to the density of states, which in doped crystals missed measurements by more, nearly always falling short, and sometimes had the wrong sign.", "The highest power factor is sought among the dopings of 10¹⁷ to 10²¹ per cm³ that give the coefficient the carriers' own sign, and leave the Fermi level within 0.5 eV of the gap.", "Doping only moves the Fermi level in the static crystal's bands, which is crude at 10²¹ per cm³. Phonon drag and polarons are left out, and whether the crystal can be so doped or so heated isn't calculated.", "The remaining notes are on the crystal's structure and ground state.", "The gap in r²SCAN is typically 20 to 30% too narrow, by our tests."], "caution": "Some of these results are doubtful; see the notes after them.", "structure": {"cell": {"a": 6.307}, "sites": [["Zn", "4a", 0, 0, 0], ["Se", "8c", 0.3917, 0.3917, 0.3917]], "relaxed_in": "r²SCAN", "starting_structure": "a calculated one from the Materials Project"}, "values": {"net_doping_per_cm3": [1e+18, 1e+19, 1e+20, 1e+21], "seebeck_coefficient_microvolt_per_K": {"300 K": [-573, -376, -189, -60], "600 K": [-668, -470, -275, -107], "900 K": [-604, -522, -326, -144]}, "seebeck_coefficient_with_scattering_by_density_of_states_microvolt_per_K": {"300 K": [-515, -318, -136, -12], "600 K": [-603, -405, -211, -46], "900 K": [-477, -456, -262, -81]}, "conductivity_over_relaxation_time_1e18_per_ohm_m_s": {"300 K": [0.057, 0.57, 5.5, 42], "600 K": [0.047, 0.47, 4.6, 36], "900 K": [0.042, 0.38, 3.7, 30]}, "undoped_seebeck_coefficient_microvolt_per_K": {"600 K": 110, "900 K": 144}, "undoped_seebeck_coefficient_with_scattering_by_density_of_states_microvolt_per_K": {"600 K": 361, "900 K": 333}, "undoped_conductivity_over_relaxation_time_1e18_per_ohm_m_s": {"600 K": 0.00032, "900 K": 0.022}, "undoped_carriers_of_each_sign_per_cm3": {"600 K": 3000000000000000.0, "900 K": 2.3e+17}, "fermi_level_above_the_conduction_band_bottom_eV": {"300 K": [-0.11, -0.05, 0.02, 0.16], "600 K": [-0.28, -0.16, -0.03, 0.14], "900 K": [-0.47, -0.3, -0.11, 0.1]}, "conductivity_mass_in_electron_masses": {"300 K": [0.49, 0.49, 0.51, 0.66], "600 K": [0.59, 0.6, 0.61, 0.77], "900 K": [0.75, 0.75, 0.77, 0.93]}, "seebeck_mass_in_electron_masses": {"300 K": [1.9, 1.9, 1.9, 2.0], "600 K": [1.9, 1.9, 1.9, 1.9], "900 K": [1.9, 1.9, 1.9, 1.9]}, "highest_power_factor_over_relaxation_time_1e10_W_per_m_K2_s": {"300 K": 21, "600 K": 48, "900 K": 65}, "doping_at_that_power_factor_per_cm3": {"300 K": 2e+20, "600 K": 4e+20, "900 K": 7e+20}, "seebeck_coefficient_at_that_power_factor_microvolt_per_K": {"300 K": -138, "600 K": -160, "900 K": -175}, "gap_of_these_bands_eV": 1.13}, "ground_state": {"method": "r²SCAN", "program": "dft", "energy_above_hull_meV_per_atom": 135, "magnetic_order": "none"}, "notes_on_the_results": {"notes": ["The undoped crystal's own electrons and holes change the coefficient by 10 μV/K or more up to 10¹⁸ per cm³ at 900 K, and the second set's often at heavier doping and lower temperature too. Those values hang on the gap, and on giving electrons and holes the same relaxation time. r²SCAN usually makes a gap too narrow. HSE06 gives these bands a gap of 1.64 eV.", "The bands have a gap of 1.13 eV, against a gap of 1.14 eV without spin–orbit coupling.", "Within 0.3 eV of their bottom, the conduction bands have minima at a point near k = (0.2, 0.2, 0.2) (8 valleys) and at Γ (one valley, 0.20 eV higher). Here k is in the reciprocal axes of the conventional cell. Valleys with a barrier of under 15 meV between them count as one.", "The undoped values hang on the gap, and the coefficient above all on the assumption that electrons and holes have the same relaxation time. At 600 K they hold only for a perfect crystal, since a real one's defects can outnumber so few carriers. At 600 K the coefficient can be tens of μV/K off, since the sums count no state over 18 kT from the Fermi level. At 300 K the gap is too wide for the sums to give them."]}, "run_times": {"this_property": ["r²SCAN+SOC single point with band energies, 3 runs (12 atoms, 54 k-points): from 13 s (bands at 22 k-points) to 52 s (bands at 116 k-points) on 16 vCPUs (AMD EPYC), summing to 96 s.", "BoltzTraP2, band interpolation and Boltzmann transport (12 atoms, 9 bands, 201 irreducible k-points): 4 s on 4 vCPUs (Intel Xeon).", "BoltzTraP2, band interpolation and search for valleys (12 atoms, 9 bands, 201 irreducible k-points): 2 s on 4 vCPUs (Intel Xeon).", "Together these used 26 vCPU-minutes."]}}